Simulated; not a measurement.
{"formula": "Gd5Y3O12", "space_group": "I2_12_12_1", "property": "dielectric response", "method": {"name": "r²SCAN finite displacements for the vibrations and the Born charges, by forces and Berry phases, and HSE06 perturbation theory for the electronic permittivity, at 0 K, in its magnetic order", "program": "dft", "known_error": "In our tests of this method on magnetic insulators in which HSE06 gave a value, most of them with a U, the electronic permittivity was typically 5% from the measured one (12 crystals, whose mean errors reached 10%), and the static one typically 7% (15, many measured at room temperature, whose mean errors reached 21%)."}, "notes": ["Perturbation theory here doesn't take r²SCAN with spin, so the electronic permittivity is HSE06's, on the same structure.", "The indices and the reflectance, at normal incidence, hold well below the gap and above the vibrations, and the polarisability is by Clausius and Mossotti's relation.", "Tensors have x along a and y in the plane of a and b, and a Born tensor is that of the atom at its site's listed position, with a row for each direction of the field. An element's sites are numbered in the structure's order.", "The listed frequencies are harmonic, at Γ and transverse, with each degenerate set given once. Stability away from Γ wasn't calculated.", "The static permittivity is for a cell that keeps its shape, so it leaves out any part from a piezoelectric strain.", "The remaining notes are on the crystal's structure and ground state.", "The gap in r²SCAN is typically 20 to 30% too narrow, by our tests.", "r²SCAN can choose the wrong magnetic order, or give one to a crystal that really has none."], "caution": "The crystal's structure or ground state is in some doubt; see the notes after the results.", "values": {"static_permittivity": 13.4, "electronic_permittivity": 3.62, "ionic_permittivity": 9.82, "refractive_index": 1.9, "principal_refractive_indices": [1.903, 1.904, 1.904], "birefringence": 0.0, "reflectance_below_the_gap": 0.097, "electronic_polarisability_Å3_per_formula_unit": 34.4, "static_permittivity_tensor": [[13.5, 0, 0], [0, 13.4, 0], [0, 0, 13.5]], "electronic_permittivity_tensor": [[3.62, 0, 0], [0, 3.62, 0], [0, 0, 3.62]], "born_charges_e": [{"site": "Gd1", "mean": 3.74, "tensor": [[3.56, 0, 0], [0, 3.99, -0.42], [0, -0.38, 3.68]]}, {"site": "Gd2", "mean": 3.74, "tensor": [[3.66, 0, 0.35], [0, 3.59, 0], [0.37, 0, 3.97]]}, {"site": "Gd3", "mean": 3.73, "tensor": [[3.66, 0, -0.43], [0, 3.57, 0], [-0.45, 0, 3.97]]}, {"site": "Gd4", "mean": 3.73, "tensor": [[3.98, 0.41, 0], [0.35, 3.68, 0], [0, 0, 3.54]]}, {"site": "Gd5", "mean": 3.73, "tensor": [[4.02, -0.41, 0], [-0.38, 3.64, 0], [0, 0, 3.53]]}, {"site": "Y1", "mean": 3.66, "tensor": [[3.48, 0, 0], [0, 3.89, 0.37], [0, 0.34, 3.62]]}, {"site": "Y2", "mean": 3.83, "tensor": [[3.81, -0.45, 0.5], [-0.5, 3.81, 0.43], [0.45, 0.5, 3.85]]}, {"site": "O1", "mean": -2.5, "tensor": [[-2.34, -0.11, 0.26], [-0.07, -2.38, 0.24], [0.17, 0.2, -2.76]]}, {"site": "O2", "mean": -2.5, "tensor": [[-2.34, 0.09, 0.23], [0.04, -2.4, -0.27], [0.13, -0.22, -2.77]]}, {"site": "O3", "mean": -2.48, "tensor": [[-2.73, -0.1, 0.18], [-0.19, -2.32, 0.07], [0.24, 0.04, -2.4]]}, {"site": "O4", "mean": -2.51, "tensor": [[-2.77, 0.14, 0.24], [0.25, -2.34, -0.08], [0.29, -0.04, -2.42]]}, {"site": "O5", "mean": -2.49, "tensor": [[-2.41, -0.3, 0], [-0.26, -2.76, 0.19], [0.04, 0.28, -2.32]]}, {"site": "O6", "mean": -2.51, "tensor": [[-2.41, 0.28, 0.05], [0.23, -2.78, -0.14], [0.09, -0.25, -2.34]]}], "infrared_active_frequencies_cm-1": [95, 96, 96, 98, 98, 103, 103, 103, 114, 130, 130, 131, 131, 134, 134, 139, 141, 144, 145, 152, 162, 168, 168, 172, 178, 183, 188, 190, 201, 204, 211, 214, 225, 249, 254, 257, 275, 275, 275, 297, 300, 300, 301, 303, 305, 308, 309, 310, 311, 312, 314, 328, 331, 331, 334, 335, 336, 341, 342, 343, 358, 360, 362, 372, 373, 375, 390, 390, 391, 413, 413, 414, 432, 433, 436, 442, 443, 443, 457, 457, 459, 510, 512, 513, 541, 543, 544, 573, 575, 575], "permittivity_that_each_adds": [0.0, 0.0, 0.0, 0.0, 0.0, 0.0, 0.0, 0.0, 0.01, 0.03, 0.0, 0.0, 0.01, 0.0, 0.0, 0.0, 0.03, 0.01, 0.0, 0.0, 0.0, 0.0, 0.01, 0.0, 0.0, 0.0, 0.0, 0.03, 0.02, 0.01, 0.03, 0.02, 0.03, 0.26, 0.01, 0.03, 1.35, 1.21, 1.44, 0.5, 0.01, 0.27, 0.31, 0.14, 0.2, 0.0, 0.01, 0.0, 0.28, 0.33, 0.37, 0.04, 0.02, 0.01, 0.03, 0.04, 0.01, 0.77, 0.75, 0.91, 0.0, 0.0, 0.01, 0.0, 0.0, 0.0, 0.03, 0.02, 0.03, 0.0, 0.0, 0.0, 0.02, 0.01, 0.02, 0.0, 0.0, 0.0, 0.0, 0.0, 0.0, 0.0, 0.0, 0.0, 0.03, 0.03, 0.03, 0.0, 0.0, 0.0], "other_optical_frequencies_cm-1": [100, 104, 109, 123, 145, 161, 197, 215, 223, 294, 314, 316, 335, 337, 345, 361, 363, 374, 381, 400, 417, 498, 549, 556, 558, 570, 572], "highest_polar_longitudinal_frequency_cm-1": 608}, "structure": {"cell": {"a": 10.723, "b": 10.728, "c": 10.736}, "sites": [["Gd", "4a", 0.0322, 0, 0.25], ["Gd", "4b", 0.25, 0.4686, 0], ["Gd", "4b", 0.25, 0.9676, 0], ["Gd", "4c", 0, 0.25, 0.0316], ["Gd", "4c", 0, 0.25, 0.5331], ["Y", "4a", 0.5329, 0, 0.25], ["Y", "8d", 0.2488, 0.2498, 0.7507], ["O", "8d", 0.1088, 0.3497, 0.8779], ["O", "8d", 0.1113, 0.1528, 0.3788], ["O", "8d", 0.1195, 0.1092, 0.6536], ["O", "8d", 0.1216, 0.3893, 0.1522], ["O", "8d", 0.1518, 0.3792, 0.6122], ["O", "8d", 0.1525, 0.1214, 0.1103]], "relaxed_in": "r²SCAN", "starting_structure": "a calculated one from the Materials Project"}, "ground_state": {"method": "r²SCAN", "program": "dft", "energy_above_hull_meV_per_atom": 0, "magnetic_order": "ferrimagnetic", "kind_of_order_is_decided_in_this_method": false}, "notes_on_the_results": {"notes": ["Of the 9.82 that the ions add to the mean permittivity, 1.44 comes from the vibration at 275 cm⁻¹ (kinetic energy 83% O and 12% Y), 1.35 from that at 275 cm⁻¹ (86% O) and 1.21 from that at 275 cm⁻¹ (77% O and 20% Y). The lowest vibration that adds 0.1 or more is at 249 cm⁻¹ (46% Gd, 39% Y and 15% O), and adds 0.26. The polar vibrations' mean frequency, weighted by what each adds and taken over inverse squares, is 295 cm⁻¹. That leaves out those under 144 cm⁻¹, which together add only 0.10.", "The lowest optical vibration's kinetic energy is 94% Gd, and the highest one's 97% O.", "For comparison, the crystal was relaxed again and calculated wholly in PBEsol. Its volume there is 2.1% smaller. That gives a mean electronic permittivity of 4.35 and a static one of 14.6, with the lowest vibration at 94 cm⁻¹. That relaxation, and any run in PBEsol with phonons or Berry phases, count in this record's times, but not in its values.", "The remaining notes are on the crystal's structure and ground state.", "The magnetic order is undecided, since the lowest states are too close to rank with confidence."]}, "run_times": {"this_property": ["r²SCAN finite-difference Γ-point phonons with their ground state (40 atoms, 3×3×3 k-mesh, spin-polarised): 48 min on 16 vCPUs (AMD EPYC).", "r²SCAN single point with Berry-phase polarisation, 61 runs (40 atoms, 3×3×3 k-mesh, spin-polarised): 5.0 to 11 min each on 16 vCPUs (AMD EPYC), summing to 7.2 h.", "HSE06 single point (40 atoms, 4 k-points, spin-polarised): 2.0 min on 16 vCPUs (AMD EPYC).", "HSE06 DFPT permittivity and Born charges with their ground state (40 atoms, 4 k-points, spin-polarised): 20 min on 32 vCPUs (AMD EPYC).", "PBEsol single point, 2 runs (40 atoms, spin-polarised): 32 s (3×3×3 k-mesh) and 53 s (72 k-points) on 16 vCPUs (AMD EPYC).", "PBEsol relaxation (40 atoms, 3×3×3 k-mesh, spin-polarised, 6 steps): 48 s on 16 vCPUs (AMD EPYC).", "PBEsol single point with band energies, 3 runs (40 atoms, 72 k-points, spin-polarised): from 69 s (bands at 15 k-points) to 99 s (bands at 39 k-points) on 16 vCPUs (AMD EPYC), summing to 4.3 min.", "PBEsol DFPT Γ-point phonons, permittivity and Born charges with their ground state (40 atoms, 3×3×3 k-mesh, spin-polarised): 2.9 h on 16 vCPUs (AMD EPYC).", "Together these used 187 vCPU-hours."]}}